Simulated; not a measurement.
{"formula": "AgMn(PO4)2", "space_group": "C2/m", "property": "electronic permittivity and Born charges", "method": {"name": "HSE06 perturbation theory, with the ions held, on the structure from r²SCAN+U (U = 1.7 eV on Mn), in its magnetic order", "program": "dft", "known_error": "In our tests of HSE06 on 15 magnetic insulators, beside four in which it gave no value or didn't finish, the electronic permittivity was typically 6% from the measured one, and no crystal's mean error was much over 10%, except in two compounds of Eu, whose values were 20 and 51% too high, but no tested crystal had a moment on a 4d or 5d metal."}, "notes": ["The indices and the reflectance, at normal incidence, hold well below the gap and above the vibrations, and the polarisability is by Clausius and Mossotti's relation. A single permittivity is a mean over directions, and the single index and the reflectance follow from the mean electronic permittivity. The principal indices are listed lowest first, and the birefringence is their spread.", "Tensors have x along a and y in the plane of a and b, and a Born tensor is that of the atom at its site's listed position, with a row for each direction of the field. An element's sites are numbered in the structure's order.", "The structure's stability wasn't tested in HSE06.", "The remaining notes are on the crystal's structure and ground state.", "r²SCAN+U can choose the wrong magnetic order, or give one to a crystal that really has none."], "caution": "Some of these results are doubtful; see the notes after them.", "structure": {"cell": {"a": 7.857, "b": 5.169, "c": 6.829, "beta": 93.26}, "sites": [["Ag", "2a", 0, 0, 0], ["Mn", "2c", 0, 0, 0.5], ["P", "4i", 0.3451, 0, 0.2826], ["O", "4i", 0.2299, 0, 0.4546], ["O", "4i", 0.2585, 0, 0.0793], ["O", "8j", 0.0374, 0.2556, 0.7007]], "relaxed_in": "r²SCAN+U (U = 1.7 eV on Mn)", "starting_structure": "a calculated one, made by putting other elements into a structure from the Materials Project or the Crystallography Open Database and relaxing it with the learned potential PET-OMat"}, "values": {"electronic_permittivity": 4.54, "refractive_index": 2.13, "principal_refractive_indices": [2.002, 2.032, 2.341], "birefringence": 0.339, "reflectance_below_the_gap": 0.13, "electronic_polarisability_Å3_per_formula_unit": 17.9, "electronic_permittivity_tensor": [[4.8, 0, 0.73], [0, 4.13, 0], [0.73, 0, 4.69]], "born_charges_e": [{"site": "Ag", "mean": 2.54, "tensor": [[2.85, 0, 0.4], [0, 1.43, 0], [0.94, 0, 3.34]]}, {"site": "Mn", "mean": 4.42, "tensor": [[4.74, 0, 0.95], [0, 4.53, 0], [-0.73, 0, 3.99]]}, {"site": "P", "mean": 4.96, "tensor": [[5.17, 0, 0.22], [0, 5.54, 0], [0.84, 0, 4.16]]}, {"site": "O1", "mean": -2.01, "tensor": [[-3.37, 0, 1.27], [0, -1.01, 0], [0.97, 0, -1.65]]}, {"site": "O2", "mean": -2.03, "tensor": [[-2.35, 0, -1.4], [0, -1.15, 0], [-1.29, 0, -2.59]]}, {"site": "O3", "mean": -2.2, "tensor": [[-1.62, -1.32, -0.38], [-1.11, -3.18, -0.66], [-0.31, -0.85, -1.8]]}]}, "ground_state": {"method": "r²SCAN+U", "program": "dft", "energy_above_hull_meV_per_atom": 16, "magnetic_order": "antiferromagnetic"}, "notes_on_the_results": {"notes": ["Where the gap without exact exchange is narrow or closed, as it is here, HSE06's electronic permittivity can be far off.", "The remaining notes are on the crystal's structure and ground state.", "The crystal has moments on Ag, which has no U, and in our tests on such compounds the gap in r²SCAN+U was typically a third of HSE06's."]}, "run_times": {"this_property": ["HSE06 single point (24 atoms, 32 k-points, spin-polarised): 5.3 min on 16 vCPUs (Intel Xeon).", "HSE06 DFPT permittivity and Born charges with their ground state (24 atoms, 32 k-points, further k-points of its own for the field's response, spin-polarised): 8.0 min on 32 vCPUs (AMD EPYC).", "Together these used 5.7 vCPU-hours."]}}